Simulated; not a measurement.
{"formula": "C19H14N4OS", "space_group": "P-1", "property": "effective masses", "method": {"name": "r²SCAN+rVV10 without spin–orbit coupling or phonons, as the bare bands' conductivity masses, averaged over each edge's carriers at 300 K", "program": "The DFT code and BoltzTraP2 26.3.1"}, "notes": ["A carrier's mass is the harmonic mean over directions.", "The distance to the next band is the least at one k-point, among the states within 0.1 eV of the edge.", "A density-of-states mass gives the effective density of states at 300 K, and can lie under the conductivity mass where a band isn't parabolic.", "Values are capped at 50 mₑ. A heavier mass is only rough, and the interpolation's noise can make it far too light.", "Coordinates of k are in the reciprocal axes of the conventional cell.", "The remaining notes are on the crystal's structure and ground state.", "In a crystal of molecules, the gap in r²SCAN+rVV10 was typically 35 to 45% narrower than by G₀W₀ in our tests."], "structure": {"cell": {"a": 9.097, "b": 9.235, "c": 10.338, "alpha": 114.98, "beta": 97.91, "gamma": 95.59}, "sites": [["C", "2i", 0.0017, 0.2679, 0.0319], ["C", "2i", 0.0188, 0.8496, 0.1129], ["C", "2i", 0.05, 0.1181, 0.4037], ["C", "2i", 0.0821, 0.2169, 0.5522], ["C", "2i", 0.119, 0.4161, 0.077], ["C", "2i", 0.1273, 0.9882, 0.168], ["C", "2i", 0.1623, 0.1062, 0.3212], ["C", "2i", 0.1607, 0.5107, 0.3529], ["C", "2i", 0.1762, 0.5362, 0.2307], ["C", "2i", 0.1807, 0.8785, 0.9247], ["C", "2i", 0.2257, 0.3061, 0.621], ["C", "2i", 0.2231, 0.6323, 0.4918], ["C", "2i", 0.2566, 0.6846, 0.2516], ["C", "2i", 0.3005, 0.7794, 0.5106], ["C", "2i", 0.3065, 0.1989, 0.3907], ["C", "2i", 0.3177, 0.8054, 0.3899], ["C", "2i", 0.3372, 0.2975, 0.5396], ["C", "2i", 0.3434, 0.0727, 0.9533], ["C", "2i", 0.4659, 0.637, 0.9209], ["H", "2i", 0.006, 0.7745, 0.3857], ["H", "2i", 0.0474, 0.1735, 0.8167], ["H", "2i", 0.0635, 0.9472, 0.6488], ["H", "2i", 0.0995, 0.3976, 0.3397], ["H", "2i", 0.2087, 0.6138, 0.5865], ["H", "2i", 0.2486, 0.3821, 0.7372], ["H", "2i", 0.2684, 0.7026, 0.1564], ["H", "2i", 0.3453, 0.8734, 0.6199], ["H", "2i", 0.3785, 0.9197, 0.404], ["H", "2i", 0.3937, 0.1928, 0.3283], ["H", "2i", 0.3798, 0.5623, 0.9406], ["H", "2i", 0.4167, 0.6718, 0.8382], ["H", "2i", 0.4491, 0.3681, 0.5919], ["H", "2i", 0.4413, 0.4273, 0.1118], ["O", "2i", 0.1668, 0.4357, 0.979], ["N", "2i", 0.0802, 0.7436, 0.8745], ["N", "2i", 0.2044, 1.0012, 0.0682], ["N", "2i", 0.2711, 0.9246, 0.8532], ["N", "2i", 0.3085, 0.1262, 0.0858], ["S", "2i", 0.4706, 0.1856, 0.9073]], "relaxed_in": "r²SCAN+rVV10", "starting_structure": "a measured one from the Crystallography Open Database"}, "values": {"electron_mass_mₑ": 6.1, "electron_masses_by_direction_mₑ": {"at 2° from b": 2.3, "at 6° from the normal to the ab plane": 26, "at 7° from a": "over 50"}, "electron_density_of_states_mass_mₑ": 7.4, "effective_density_of_conduction_states_at_300_K_per_cm3": 5.1e+20, "conduction_bottom_at": "zone-boundary point k = (0.5, 0, 0)", "distance_to_the_next_conduction_band_eV": 0.07, "hole_mass_mₑ": 12, "hole_masses_by_direction_mₑ": {"at 14° from [110]": 5.4, "at 16° from [1−10]": 23, "at 9° from the normal to the ab plane": "over 50"}, "hole_density_of_states_mass_mₑ": 8.1, "effective_density_of_valence_states_at_300_K_per_cm3": 5.8e+20, "valence_top_at": "zone-boundary point k = (0.5, 0, 0)", "distance_to_the_next_valence_band_eV": 0.01}, "ground_state": {"method": "r²SCAN+rVV10", "program": "dft", "energy_above_hull_meV_per_atom": 245, "magnetic_order": "none"}, "notes_on_the_results": {"notes": ["Electrons, whose edge lies at the zone-boundary point k = (0.5, 0, 0): 2.29 mₑ at 2° from b, 26.5 at 6° from the normal to the ab plane and 69 at 7° from a, with a harmonic mean of 6.13. Their density-of-states mass, with all bands and valleys, is 7.43 mₑ. At the edge's own wavevector, the next band lies 0.30 eV higher. Among the states within 0.1 eV of the edge, that vertical distance falls to about 0.07 eV.", "Holes, whose edge lies at the zone-boundary point k = (0.5, 0, 0): 5.38 mₑ at 14° from [110], 22.7 at 16° from [1−10] and 66 at 9° from the normal to the ab plane, with a harmonic mean of 12.3. Their density-of-states mass, with all bands and valleys, is 8.08 mₑ. At the edge's own wavevector, the next band lies 0.15 eV lower. Among the states within 0.1 eV of the edge, that vertical distance falls to about 0.01 eV."], "on_the_method": {"known_error": "We have no test on crystals of molecules or on bands as narrow as its electrons' and holes', whose masses depend strongly on the functional, and whose real carriers often hop as small polarons."}}, "run_times": {"this_property": ["r²SCAN+rVV10 single point with band energies, 5 runs (78 atoms, 18 k-points): from 35 s (bands at 115 k-points) to 3.5 min (bands at 290 k-points) on 16 vCPUs, summing to 9.4 min.", "BoltzTraP2, band interpolation and Boltzmann transport (78 atoms, 7 bands, 415 irreducible k-points): 3 s on 4 vCPUs (AMD EPYC).", "Together these used 2.5 vCPU-hours."]}}